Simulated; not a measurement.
{"formula": "RbVO(PO4)", "space_group": "P2_12_12_1", "property": "orbital make-up of the electronic states", "method": {"name": "r²SCAN+U (U = 1 eV on V), with Löwdin's projections of the states", "program": "our DFT code", "known_error": "In our tests on eleven compounds of Cr to Ni, VASP's U, which acts on other orbitals than our DFT code's, gave the d states 1 to 9 points more of the valence edge, in one made the lowest empty state another band's, and moved the d states' centre up by up to 0.4 eV and the anion's p down by up to 0.6 in the five where those were compared, while another choice of orbitals often changes a share by 10 to 60% of itself."}, "notes": ["Our DFT code projects the states on free atoms' orbitals, made orthogonal by Löwdin's method, and our own script averages over energy, so counts and shares are approximate.", "A shell's centre is the mean energy of the middle 80% of its filled states, over all its element's atoms, and its marks are the means around their 10% and 90% points. Its count includes its share of the bonds, so a formally empty shell has one too.", "What a shell has below the lowest energy that is counted, as in the 2s bands of N, O and F, is left out, so its count can be short.", "Energies are from the valence-band top, and states are counted down to −12 eV, or −17 for Rb 4p. A shell may have gaps between its marks, so its centre is a mean and needn't be a level. Weight in a distant band can pull a mark far out, and the centre too.", "The U lowers the filled states of the shell that it acts on and raises the empty ones, so these figures depend on its size.", "The shares of the highest filled and the lowest empty state are means over any states that are degenerate with them. Those within 0.3 eV can differ, since a flatter band nearby can outweigh that state.", "The rest of the states lies in shells that aren't named, such as most elements' outer s, or in no orbital, as between the atoms. Most metals' empty p shells aren't projected on, so their neighbours' counts and shares take in part of that weight.", "These states are calculated without spin–orbit coupling, which would split Rb 4p.", "The remaining notes are on the crystal's structure and ground state.", "A real form can lie above another if it is made at high pressure or temperature. DFT can also misrank two forms, as r²SCAN puts rutile above anatase, and hcp Co above bcc.", "r²SCAN+U can choose the wrong magnetic order, or give one to a crystal that really has none.", "A U can give moments to a compound with one d electron that really has none, as it does the metal SrVO₃, and VO₂, whose ions really pair."], "caution": "The crystal's structure or ground state is in some doubt; see the notes after the results.", "structure": {"cell": {"a": 7.622, "b": 7.925, "c": 8.335}, "sites": [["Rb", "4a", 0.1204, 0.045, 0.2725], ["V", "4a", 0.1119, 0.4625, 0.621], ["P", "4a", 0.1249, 0.3197, 0.9036], ["O", "4a", 0.0203, 0.93, 0.6752], ["O", "4a", 0.0619, 0.1405, 0.9352], ["O", "4a", 0.0682, 0.3318, 0.4811], ["O", "4a", 0.1886, 0.3933, 0.0639], ["O", "4a", 0.232, 0.669, 0.272]], "relaxed_in": "r²SCAN+U (U = 1 eV on V)", "starting_structure": "a measured one from the Crystallography Open Database"}, "values": {"filled_shells": {"Rb 4p": {"electrons_per_atom": 6.0, "centre_eV": -9.41, "lower_mark_eV": -9.6, "upper_mark_eV": -8.8}, "V 3d": {"electrons_per_atom": 3.1, "centre_eV": -3.09, "lower_mark_eV": -6.0, "upper_mark_eV": 0.0}, "P 3p": {"electrons_per_atom": 1.0, "centre_eV": -6.4, "lower_mark_eV": -6.9, "upper_mark_eV": -4.3}, "O 2p": {"electrons_per_atom": 4.9, "centre_eV": -3.94, "lower_mark_eV": -7.1, "upper_mark_eV": -2.1}}, "shares_within_0.3_eV_of_the_valence_band_top_percent": {"V 3d": 77, "O 2p": 19, "P 3p": 1, "the rest": 2}, "shares_within_0.3_eV_of_the_conduction_band_bottom_percent": {"V 3d": 69, "O 2p": 27, "P 3p": 1, "the rest": 4}, "shares_of_the_highest_filled_state_percent": {"V 3d": 75, "O 2p": 23, "P 3p": 1, "the rest": 2}, "shares_of_the_lowest_empty_state_percent": {"V 3d": 69, "O 2p": 25, "P 3p": 1, "the rest": 5}, "other_spins_edge_below_the_valence_band_top_eV": 1.78, "other_spins_edge_above_the_conduction_band_bottom_eV": 0.67, "top_and_bottom_have_opposite_spins": false}, "ground_state": {"method": "r²SCAN+U", "program": "our DFT code", "energy_above_hull_meV_per_atom": 22, "magnetic_order": "ferromagnetic", "kind_of_order_is_decided_in_this_method": false}, "notes_on_the_results": {"notes": ["The highest energy at which Rb 4p holds most of the states is −9.27 eV, with no empty range between that and the next filled states.", "The remaining notes are on the crystal's structure and ground state.", "The crystal lies 22 meV per atom above another structure of this formula, one built by analogy with a form of RbTiPO₅, in space group Pna2_1.", "The magnetic order is undecided, since the lowest states are too close to rank with confidence.", "The gap depends on the order: in r²SCAN+U and on the same k-points, another state, with opposed spins and no net moment, has a gap that is 0.08 eV wider.", "The electrons with a U may settle in several states, and this is the lowest that a search found in this cell."]}, "run_times": {"this_property": ["Our DFT code, r²SCAN+U single point with density of states (32 atoms, 48 k-points, 392-point k-mesh for the density of states, spin-polarised): 4.0 min on 16 vCPUs (AMD EPYC)."]}}